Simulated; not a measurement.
{"formula": "CuNb13O33", "space_group": "C2/m", "property": "point defect", "of": {"defect": "N on O's site", "site": ["O", "4i", 0.1821, 0, 0.113]}, "method": {"name": "r²SCAN supercell at one k-point, searched from several starting structures in PBEsol, corrected for its size, and set against HSE06's band edges", "program": "VASP 6.6.1, with our DFT code for the band edges and the permittivity, and pydefect 0.10.1 for the correction", "known_error": "Twenty-four acceptors' levels were 0.26 eV from measured ones on average, and mostly too deep; formation energies were 0.5 eV off for Schottky and Frenkel pairs, nearly all in halides, and a like calculation of neutral oxygen vacancies was 0.8 eV off."}, "notes": ["N₂ and O₂ are taken as no richer than at 1000 K and 1 bar, and all else is at 0 K.", "Only the nearest neighbours are listed, so longer bonds may be left out.", "The remaining notes are on the crystal's structure and ground state.", "r²SCAN binds monovalent Cu in oxides too weakly against divalent Cu and the metal, by about 0.1 eV for each Cu atom in our test against measurement. So it makes Cu₂O unstable against CuO and Cu, though the real one is stable.", "r²SCAN puts Cu's and Ag's filled d levels too high, so such a compound's gap is typically 0.8 to 1.5 eV too narrow, and can close."], "caution": "Some of these results are doubtful; see the notes after them.", "structure": {"cell": {"a": 22.619, "b": 3.811, "c": 15.502, "beta": 91.55}, "sites": [["Cu", "2a", 0, 0, 0], ["Nb", "2c", 0, 0, 0.5], ["Nb", "4i", 0.0694, 0, 0.7285], ["Nb", "4i", 0.088, 0, 0.1805], ["Nb", "4i", 0.1389, 0, 0.9665], ["Nb", "4i", 0.156, 0, 0.4082], ["Nb", "4i", 0.2242, 0, 0.6384], ["Nb", "4i", 0.2927, 0, 0.8726], ["O", "2d", 0, 0.5, 0.5], ["O", "4i", 0.0125, 0, 0.2116], ["O", "4i", 0.0345, 0, 0.6198], ["O", "4i", 0.0731, 0, 0.0486], ["O", "4i", 0.0825, 0, 0.4531], ["O", "4i", 0.102, 0, 0.8649], ["O", "4i", 0.129, 0, 0.2896], ["O", "4i", 0.1526, 0, 0.6931], ["O", "4i", 0.1821, 0, 0.113], ["O", "4i", 0.1959, 0, 0.5267], ["O", "4i", 0.2235, 0, 0.9307], ["O", "4i", 0.2512, 0, 0.3624], ["O", "4i", 0.2664, 0, 0.7637], ["O", "4i", 0.3201, 0, 0.5989], ["O", "4i", 0.3456, 0, 0.0028], ["O", "4i", 0.3884, 0, 0.8336], ["O", "4i", 0.4294, 0, 0.2536]], "relaxed_in": "r²SCAN", "starting_structure": "a measured one from the Crystallography Open Database"}, "values": {"host_band_gap_eV": 1.97, "stable_charges": [-1], "further_charges_may_be_stable": true, "transition_levels": [], "formation_energy_with_fermi_level_at_valence_band_top_eV": {"-1": 4.48}, "formation_energy_with_fermi_level_in_mid_gap_eV": 3.49, "growth_for_these_energies": {"favours_the_defect": "most", "chemical_potentials_from_elements_at_0_K_eV": {"N": -1.03, "O": -1.54}, "in_equilibrium_with": ["elemental Cu", "N₂ gas at 1000 K and 1 bar", "solid CuO from the Materials Project"]}}, "ground_state": {"method": "r²SCAN", "program": "our DFT code", "energy_above_hull_meV_per_atom": 3, "magnetic_order": "none"}, "notes_on_the_results": {"notes": ["By its imaginary polar vibration the perfect crystal would distort at 0 K, and these numbers are for the undistorted form.", "Charges from +1 to −1 were calculated, in a supercell of 141 atoms whose images lie 11.4 Å apart. There, at one mean-value k-point, away from Γ, VASP relaxed twelve defect structures with PBEsol, and then, with r²SCAN, the best at each charge that the defect held. A relaxation stops, often at its first step in the second functional, once it is predicted to gain under 4 meV more in the first or 8 meV in the second, and that gain is counted. One that runs out of steps may have up to 50 meV left. The size correction (after Kumagai and Oba) uses a static permittivity taken as 42 to over 200 by axis. In our DFT code's perturbation theory with r²SCAN a polar vibration is imaginary, at 131i cm⁻¹, so the crystal has no static permittivity of its own, and that vibration is taken as real and very soft. Of three sites it is on the one that is lowest at a charge of −1, by 0.46 and 0.63 eV in PBEsol. Its other charges were started only there, and on another site its levels may differ. Of the 17 sites that O has, only three were calculated.", "Aligned by the mean electrostatic potential, HSE06's valence-band top lies 0.67 eV below r²SCAN's, and its conduction-band bottom 0.26 eV above r²SCAN's, whose gap is 1.04 eV with the supercell's settings. Unless it is said below, a deep level stays put while those edges move, so its depth changes by that edge's shift.", "It isn't known whether the defect can turn positive.", "At a charge of −1, it has 4 Nb at 1.96 to 2.38 Å, where O had 4 Nb at 2.00 to 2.45 Å. At a charge of 0 the defect has the localised hole. 71% of its orbital is on one Cu, with 15% in all on two O nearby. The Cu's 2 bonds to O, of 1.78 Å, shorten by 0.02 Å. Farther out, six O at 3.25 to 9.60 Å move most, by 0.08 Å.", "These energies put the crystal 3 meV per atom above its competing phases of other formulas, which is within the functional's error, so it is taken as level with them, which narrows the chemical potentials' range or fixes them.", "The following capture's numbers are only for information, and aren't settled, since the energy of one of its two charges isn't. At a charge of 0 the defect can capture an electron from the conduction-band bottom, which frees 1.55 eV. The atoms then move, by 2.1 amu^½ Å in mass-weighted distance, and give 0.49 eV to phonons, so the emission peaks at 1.06 eV. Of that relaxation, 0.25 eV is the correction for the cell's size, mostly for the ions' polarisation beyond it. The motion and its forces are only those within the cell. By the forces that set off that motion, the phonons' mean energy is 78 meV, and so the Huang–Rhys factor is 6.3. That makes the band 0.46 eV wide at half its height in the cold, and 0.48 eV at 300 K. The two states' parabolas cross 0.57 eV up, which is the classical barrier to capture without light. Any error in HSE06's gap passes into these energies.", "A hole traps itself beside it by 0.42 eV, and in the perfect crystal by 0.36 eV, so the defect hardly binds it, and the energy and levels at a charge of 0 aren't counted.", "These numbers aren't settled, and are only for information. With the Fermi level at the valence-band top, the formation energy came out at 6.04 eV at a charge of +1 and 4.06 eV at 0. A localised carrier's energy is from an orbital of the distorted cell without it, and moves with its band edge from r²SCAN to HSE06. Counted from the valence-band top, the runs put the level (0/−1) at 0.42 eV."]}, "run_times": {"this_property": ["Our DFT code, r²SCAN single point (47 atoms, 20 k-points): 11 s on 16 vCPUs (AMD EPYC).", "Our DFT code, HSE06 single point with band energies (47 atoms, 20 k-points, bands at 3 k-points): 8.5 min on 32 vCPUs (Intel Xeon).", "Our DFT code, r²SCAN single point with band energies (47 atoms, 40 k-points, bands at 4 k-points): 11 s on 16 vCPUs (AMD EPYC).", "Our DFT code, r²SCAN DFPT Γ-point phonons, permittivity and Born charges with their ground state (47 atoms, 40 k-points, further k-points of its own for the field's response): 9.4 min on 16 vCPUs (AMD EPYC).", "pydefect, finite-size charge corrections, 18 runs: 2 to 6 s each on 4 vCPUs, summing to 68 s.", "Its runs, timed or not, include those on the perfect crystal, and any on an element, but not those behind its hull of competing phases."]}}